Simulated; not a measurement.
{"formula": "Ti6In2P", "space_group": "P-62m", "property": "plasma frequency and Fermi velocity", "method": {"name": "r²SCAN", "program": "The DFT code and BoltzTraP2 26.3.1", "known_error": "In our tests on 28 metals, its plasma frequencies missed the measured ones by 13% in the median and were mostly too high, most of all in the magnets Fe and FeSn, at 1.7 and 2.6 times the measured."}, "notes": ["BoltzTraP2 interpolated the bands from 168 irreducible k-points. The sums over the Fermi surface are at 300 K, without spin–orbit coupling. The plasma frequency is Drude's, unscreened. All electrons are taken to have one mean free path λ, which isn't calculated. Correlations that make electrons heavier are left out.", "These are the figures of the magnetic order that is given, and can change much with that order."], "caution": "The crystal's structure or ground state is in some doubt; see the notes after the results.", "structure": {"cell": {"a": 7.406, "c": 3.342}, "sites": [["Ti", "3f", 0.2445, 0, 0], ["Ti", "3g", 0.6384, 0, 0.5], ["In", "2c", "1/3", "2/3", 0], ["P", "1b", 0, 0, 0.5]], "relaxed_in": "r²SCAN", "starting_structure": "a calculated one from the Alexandria database"}, "values": {"plasma_frequency_eV": 1.97, "rms_fermi_velocity_1e5_m_per_s": 2.14, "resistivity_times_mean_free_path_1e-16_ohm_m2": 28.9, "lowest_plasma_frequency_eV": 1.61, "highest_plasma_frequency_eV": 2.55, "resistivity_times_mean_free_path_along_best_axis_1e-16_ohm_m2": 18.7, "resistivity_times_mean_free_path_along_worst_axis_1e-16_ohm_m2": 39.6}, "ground_state": {"method": "r²SCAN", "program": "dft", "energy_above_hull_meV_per_atom": 21, "magnetic_order": "antiferromagnetic"}, "notes_on_the_results": {"notes": ["The plasma frequency is 1.61 eV in the ab plane and 2.55 along c, with a root mean square of 1.97. On their own k-mesh, these sums have 0.57 states per eV and atom at the Fermi level.", "The resistivity times λ is 39.6 × 10⁻¹⁶ Ω m² in the ab plane and 18.7 along c, with a harmonic mean of 28.9.", "The remaining notes are on the crystal's structure and ground state.", "Only some starts reach its moments, and DFT often gives such a metal moments that the real one lacks, so this one's may not be real."]}, "run_times": {"this_property": ["r²SCAN single point with band energies, 5 runs (18 atoms, 7×7×7 k-mesh, spin-polarised): from 21 s (bands at 32 k-points) to 2.1 min (bands at 320 k-points) on 16 vCPUs (AMD EPYC), summing to 6.8 min.", "BoltzTraP2, band interpolation and Boltzmann transport, 3 runs (18 atoms, 24 bands): from 5 s (32 irreducible k-points) to 8 s (168 irreducible k-points) on 4 vCPUs (AMD EPYC), summing to 19 s.", "Together these used 1.8 vCPU-hours."]}}